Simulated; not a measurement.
{"formula": "TlMoHCl6", "space_group": "P1", "property": "effective masses", "method": {"name": "r²SCAN+U+rVV10 without spin–orbit coupling or phonons, as the bare bands' conductivity masses, averaged over each edge's carriers at 300 K", "program": "The DFT code and BoltzTraP2 26.3.1"}, "notes": ["A carrier's mass is the harmonic mean over directions.", "The distance to the next band is the least at one k-point, among the states within 0.1 eV of the edge.", "Spin–orbit coupling on its heavy atoms can change the masses markedly.", "The moments are held in their order, which a real crystal may have lost at 300 K. Another order, even of nearly the same energy, can halve or double a heavy mass.", "Values are capped at 50 mₑ. A heavier mass is only rough, and the interpolation's noise can make it far too light.", "These masses can depend strongly on the U, and with the same U two codes differed by a quarter in one of our tests. Real carriers in such a crystal may hop as small polarons, which are left out.", "The remaining notes are on the crystal's structure and ground state.", "r²SCAN+U+rVV10 can choose the wrong magnetic order, or give one to a crystal that really has none."], "caution": "Some of these results are doubtful; see the notes after them.", "structure": {"cell": {"a": 6.155, "b": 6.211, "c": 6.698, "alpha": 97.3, "beta": 100.68, "gamma": 111.15}, "sites": [["Tl", "1a", 0, 0, 0], ["Mo", "1a", 0.8778, 0.38, 0.4816], ["H", "1a", 0.8473, 0.8563, 0.4749], ["Cl", "1a", 0.1987, 0.6671, 0.7425], ["Cl", "1a", 0.0941, 0.1189, 0.4993], ["Cl", "1a", 0.6517, 0.6449, 0.4691], ["Cl", "1a", 0.5624, 0.0877, 0.2087], ["Cl", "1a", 0.6801, 0.22, 0.7283], ["Cl", "1a", 1.0589, 0.5396, 0.2209]], "relaxed_in": "r²SCAN+U+rVV10 (U = 2.7 eV on Mo)", "starting_structure": "a calculated one from the Alexandria database"}, "values": {"electron_mass_mₑ": 2.4, "electron_masses_by_direction_mₑ": {"at 15° from [11−1]": 1.1, "at 13° from [111]": 2.8, "at 3° from [1−10]": "over 50"}, "electron_density_of_states_mass_mₑ": 2.9, "effective_density_of_conduction_states_at_300_K_per_cm3": 1.3e+20, "distance_to_the_next_conduction_band_of_its_spin_eV": 1.2, "hole_mass_mₑ": 3.9, "hole_masses_by_direction_mₑ": {"along c": 1.6, "at 17° from [110]": 9.2, "at 5° from [1−10]": 24}, "hole_density_of_states_mass_mₑ": 4.4, "effective_density_of_valence_states_at_300_K_per_cm3": 2.3e+20, "distance_to_the_next_valence_band_of_its_spin_eV": 0.11}, "ground_state": {"method": "r²SCAN+U+rVV10", "program": "dft", "energy_above_hull_meV_per_atom": 71, "magnetic_order": "antiferromagnetic"}, "notes_on_the_results": {"notes": ["Electrons: 1.14 mₑ at 15° from [11−1], 2.76 at 13° from [111] and 62 at 3° from [1−10], with a harmonic mean of 2.38. Their density-of-states mass, with all bands and valleys, is 2.94 mₑ. At the edge's own wavevector, the next band of its spin lies 1.24 eV higher. Among the states within 0.1 eV of the edge, that vertical distance falls to about 1.20 eV.", "The magnetic cell is twice as large as the crystal's primitive cell. That folds the bands, so the next band can be the same one, brought from another wavevector.", "The remaining notes are on the crystal's structure and ground state.", "The crystal's relaxation moved far from the starting structure.", "The gap in r²SCAN+U+rVV10 may be too narrow, but a U on Mo or W can also open a gap in a crystal that is really a metal."], "on_the_method": {"known_error": "We have no test on magnets or on bands as narrow as its holes', whose masses depend strongly on the functional and the U, and whose real carriers often hop as small polarons."}}, "run_times": {"this_property": ["r²SCAN+U+rVV10 single point with band energies, 5 runs (18 atoms, 90 k-points, spin-polarised): from 40 s (bands at 61 k-points) to 1.7 min (bands at 299 k-points) on 16 vCPUs, summing to 5.7 min.", "BoltzTraP2, band interpolation and Boltzmann transport (18 atoms, 6 bands, 582 irreducible k-points): 4 s on 4 vCPUs (AMD EPYC).", "Together these used 91 vCPU-minutes."]}}